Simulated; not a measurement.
{"formula": "Cs2CrH4F10", "space_group": "P2_1/c", "property": "magnetic ground state among collinear orders", "method": {"name": "r²SCAN+U (U = 1 eV on Cr)", "program": "dft", "known_error": "On oxides and halides with a U in our tests, it told rightly whether a magnet has a net moment or is an antiferromagnet in 158 of 184, missed measured ordered moments by 0.3 μB on average, and gave an order to 10 of 11 that really have none. Its competing phases and elements may have used one too. Put on one zero, their energies agreed within 0.13 meV per atom in nine of ten, but about one magnetic run in fifty ended in another state."}, "notes": ["The moments are spins alone, and a site's is that within a sphere whose radius is about 0.4 of its atom's shortest bond.", "In our tests on five chlorides and bromides, the gap in r²SCAN with a U was up to 1.5 eV too narrow. We have tested no fluoride, whose gap may be several eV too narrow."], "caution": "Some of these results are doubtful; see the notes after them.", "values": {"magnetic_order": "ferromagnetic", "kind_of_order_is_decided_in_this_method": false, "net_moment_μB_per_formula_unit": 2.0, "magnetisation_T": 0.094, "site_moments_μB": {"Cr": 1.62}, "list_of_orders": [{"order": "parallel spins", "energy_meV_per_magnetic_atom": 0}, {"order": "spins opposed in none of the Cr–Cr pairs at 6.24 Å, none at 6.96 Å and all at 7.65 Å", "energy_meV_per_magnetic_atom": 0.0}, {"order": "spins opposed in half of the Cr–Cr pairs at 6.24 Å, none at 6.96 Å and none at 7.65 Å", "energy_meV_per_magnetic_atom": 0.0}, {"order": "spins opposed in half of the Cr–Cr pairs at 6.24 Å, none at 6.96 Å and all at 7.65 Å", "energy_meV_per_magnetic_atom": 0.0}, {"order": "spins opposed in all of the Cr–Cr pairs at 6.24 Å, none at 6.96 Å and all at 7.65 Å", "energy_meV_per_magnetic_atom": 0.1}]}, "structure": {"cell": {"a": 7.648, "b": 6.957, "c": 10.368, "beta": 115.69}, "sites": [["Cs", "4e", 0.3632, 0.2193, 0.8347], ["Cr", "2a", 0, 0, 0], ["H", "4e", 0.1755, 0.6, 1.0022], ["H", "4e", 0.2221, 0.6996, 0.7661], ["F", "4e", 0.02, 0.7446, 0.4454], ["F", "4e", 0.047, 0.5876, 0.6834], ["F", "4e", 0.2564, 0.0314, 0.0605], ["F", "4e", 0.2779, 0.5072, 0.0378], ["F", "4e", 0.3436, 0.7335, 0.3195]], "relaxed_in": "r²SCAN+U (U = 1 eV on Cr)", "starting_structure": "a calculated one from the Materials Project"}, "ground_state": {"method": "r²SCAN+U", "program": "dft", "energy_above_hull_meV_per_atom": 0}, "notes_on_the_results": {"notes": ["By their coarse meshes of k-points, the list's energies can be several meV off.", "The lowest orders that were compared lie within 1 meV per magnetic atom of each other, so in this method the crystal would order only below about 10 K, if at all, unless other pairs of spins couple more strongly.", "The magnetic order is undecided, since the lowest states are too close to rank with confidence. One of them has opposed spins and no net moment, and the values are for another.", "This is the lowest state found from nine collinear starts. The list's distances and energies, per Cr, are from rougher runs with fewer k-points, on the structure relaxed from parallel spins. The list leaves out further states, from 0.0 up.", "The electrons with a U may settle in several states, and this is the lowest that a search found in this cell."]}}